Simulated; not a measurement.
{"formula": "Hf3ZrRu2", "space_group": "P4/mmm", "property": "optical response and colour of a metal", "method": {"name": "r²SCAN", "program": "dft", "known_error": "In our tests on 21 metals, its reflectance near 633 nm missed the measured one by 4 percentage points in the median, but by 19 to 28 in copper, TiN and AuAl₂, and in an earlier test by 38 in VN."}, "notes": ["The spectrum is that of independent particles, without local fields or spin–orbit coupling. The free electrons' damping isn't calculated, but taken as 0.1 eV. The transitions between bands are smeared by 0.1 eV, and their lifetimes, which would smooth peaks and dips, are left out.", "A reflectance is a flat surface's at normal incidence, and the colour is that of its mirror reflection in daylight. They and ε are means over polarisations. The film is free-standing and has that mean ε, and the sunlight is AM1.5G. The sphere is far smaller than the wavelength, and a value for a range is a mean over photon energy.", "The lowest plasmon is taken as the first energy at which ε₁ rises through zero with an ε₂ under 2, or under 5 if that zero is sharp. The strongest peak of energy loss can lie far higher. Over 8 eV ε₁ often grazes zero, so the plasmon can be many eV wide, and another zero could have counted. Its energy hasn't been tested against measurement."], "values": {"unscreened_plasma_energy_of_free_electrons_eV": 4.09, "least_unscreened_plasma_energy_over_polarisations_eV": 3.35, "polarisation_of_plasmon_and_onset": "across c", "lowest_plasmon_eV": 13.57, "interband_onset_eV": null, "reflectance_percent": {"450 nm": 52, "550 nm": 54, "633 nm": 57, "650 nm": 57}, "permittivity_at_633_nm": {"ε1": 0.67, "ε2": 25}, "interband_ε2": {"0.5 eV": 45, "0.75 eV": 42, "1 eV": 28, "1.25 eV": 30, "1.5 eV": 33, "2 eV": 24, "3 eV": 14, "5 eV": 13}, "colour_CIELAB": {"L*": 79, "a*": 1, "b*": 3, "C*": 3}, "sunlight_absorbed_by_an_opaque_piece_percent": 43, "daylight_through_a_10_nm_film_percent": 21, "width_of_hyperbolic_range_eV": 0.0, "absorption_of_a_small_sphere_in_water_um2_per_um3": {"400 to 700 nm": 13, "700 to 1350 nm": 4.3}, "mean_interband_ε2_from_800_to_2500_nm": 35}, "structure": {"cell": {"a": 3.239, "c": 10.686}, "sites": [["Hf", "1a", 0, 0, 0], ["Hf", "2g", 0, 0, 0.3012], ["Zr", "1d", 0.5, 0.5, 0.5], ["Ru", "2h", 0.5, 0.5, 0.151]], "relaxed_in": "r²SCAN", "starting_structure": "a calculated one from the Alexandria database"}, "ground_state": {"method": "r²SCAN", "program": "dft", "energy_above_hull_meV_per_atom": 41, "magnetic_order": "none"}, "notes_on_the_results": {"notes": ["The free electrons' plasma energy is 4.09 eV (4.4 across c and 3.3 along c). The plasmon is given for light polarised across c, where the crystal conducts best. That polarisation's ε₁ first rises through zero at 1.08 eV, but with an ε₂ of 26 that is too damped to count as a plasmon. The lowest zero that is sharp, or has little loss, is the plasmon at 13.57 eV.", "Up to 8 eV, the mean ε₂ of the transitions between bands has a local peak of 34 at 1.4 eV. For light polarised across c, the ε₂ of the transitions between bands is already over 1 at 0.3 eV, the lowest energy that is looked at, so no onset is given. A clear window, in which it stays under 1 just above the plasmon, is looked for only where the plasmon lies under 5 eV.", "At 633 nm, by axis, ε is 1.2 + 24i across c and −0.30 + 28i along c. Depending on the polarisation, it reflects 56% across c and 59% along c, a contrast of 4 points by the unrounded values.", "The absorption of a small sphere of it in water has no strong, clear peak between 0.5 and 5 eV, but rises to 41 μm² per μm³ by 5 eV. The sphere's plasmon needs ε₁ near −3.5 and a small ε₂.", "From 1.70 eV to 2.49 eV, ε₁ is negative for one polarisation and positive for another, and that is the widest of several such stretches. But to count as hyperbolic it has to be larger in size than ε₂ in both, and no such range is 0.05 eV wide. Within that stretch it comes nearest at 2.24 eV, where ε is 2.1 + 20i across c and −2.8 + 22i along c."]}, "run_times": {"this_property": ["r²SCAN single point with independent-particle optics (6 atoms, 512 k-points, 128-point k-mesh for the optics, 126 bands, k·p interpolation between the k-points): 65 s on 4 vCPUs (AMD EPYC)."]}}